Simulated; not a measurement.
{"material": "amorphous Fe₇₃B₁₈Ni₉", "nominal_atomic_percent": {"B": 18.0, "Fe": 73.0, "Ni": 9.0}, "how_its_cells_were_made": "The learned potential PET-OMat-S 1.0 cooled 4 melts of about 100 atoms (starting temperature 2500 to 2800 K) at 69 to 77 K/ps, with its pressure corrected to DFT's, to 45% of their starting temperature, and then to 300 K in a few ps. VASP, in r²SCAN at one k-point, with collinear spin from a ferromagnetic start, then relaxed each glass's atoms and volume at 0 K. So fast a quench leaves more disorder than a real glass has, and the composition may really crystallise or unmix.", "cell": "Number 2 of 4. One cell's values scatter about the glass's.", "atoms_in_the_cell": {"B": 18, "Fe": 73, "Ni": 9}, "structure": {"method": "A learned potential's quench, relaxed in r²SCAN by VASP.", "cubic_cell_side_angstrom": 10.212, "positions_angstrom": {"B": [[6.33, 4.32, 10.0], [9.69, 5.17, 7.38], [5.36, 0.33, 0.21], [4.55, 5.59, 6.8], [1.53, 0.59, 4.28], [9.49, 1.38, 6.25], [2.68, 8.53, 8.68], [7.04, 4.36, 4.24], [8.8, 2.57, 9.32], [2.52, 2.95, 1.44], [3.2, 5.18, 9.44], [9.84, 7.68, 2.94], [9.58, 2.62, 2.4], [4.45, 5.75, 2.33], [9.96, 8.14, 7.08], [5.02, 9.44, 5.55], [6.98, 0.28, 2.87], [7.51, 7.82, 0.8]], "Fe": [[1.28, 4.23, 5.17], [1.77, 5.17, 7.77], [6.35, 4.53, 2.09], [10.14, 2.07, 4.35], [8.96, 0.45, 9.67], [0.52, 9.1, 8.78], [5.53, 2.89, 4.64], [5.64, 8.19, 9.89], [4.15, 1.26, 6.25], [8.43, 0.25, 4.57], [4.33, 3.37, 0.24], [2.7, 5.67, 3.57], [3.78, 6.82, 8.34], [7.91, 2.8, 5.59], [6.53, 0.06, 8.52], [0.11, 2.34, 0.48], [9.09, 8.09, 5.01], [8.43, 6.29, 2.1], [1.05, 3.91, 2.59], [3.73, 1.23, 1.58], [4.47, 9.12, 7.56], [6.52, 0.75, 5.85], [2.73, 5.22, 1.3], [1.51, 7.89, 4.45], [0.17, 9.61, 3.29], [8.07, 8.68, 2.65], [6.14, 6.53, 8.1], [4.85, 0.6, 3.87], [5.83, 2.63, 7.22], [1.89, 7.01, 9.9], [8.1, 8.3, 8.95], [8.74, 9.84, 7.2], [4.96, 5.81, 0.24], [6.89, 8.63, 6.57], [0.51, 9.87, 5.93], [6.58, 2.29, 9.66], [8.97, 0.74, 1.93], [2.87, 2.19, 4.1], [6.1, 7.04, 2.16], [6.4, 8.88, 4.19], [2.27, 1.55, 9.97], [8.79, 4.99, 5.5], [2.94, 9.64, 5.36], [3.7, 3.89, 5.85], [10.04, 6.69, 8.74], [1.28, 1.48, 2.37], [2.89, 6.29, 5.8], [3.38, 9.46, 0.09], [7.26, 6.58, 4.4], [2.84, 2.9, 7.95], [4.79, 4.36, 8.35], [1.02, 9.95, 0.75], [7.74, 4.25, 8.19], [5.29, 9.38, 1.99], [7.63, 6.02, 10.03], [8.88, 4.28, 3.3], [4.12, 3.6, 2.73], [1.52, 7.58, 2.05], [7.58, 2.3, 3.3], [8.27, 3.63, 0.91], [2.75, 9.68, 2.83], [9.62, 8.13, 0.76], [7.23, 9.85, 0.71], [8.24, 6.71, 7.04], [6.37, 4.87, 6.2], [0.38, 1.45, 8.24], [4.14, 7.85, 3.82], [2.43, 0.22, 7.88], [5.09, 7.32, 5.95], [9.88, 4.33, 9.22], [0.21, 5.97, 3.79], [4.44, 1.28, 8.87], [1.66, 1.78, 6.12]], "Ni": [[5.12, 5.43, 4.19], [1.76, 3.88, 9.94], [1.89, 8.06, 7.01], [3.76, 7.54, 1.47], [10.0, 3.3, 6.84], [8.08, 1.8, 7.7], [0.39, 6.46, 6.19], [6.04, 1.75, 1.72], [0.13, 5.6, 0.95]]}}, "density": {"method": "The volume that VASP's r²SCAN gave after the learned potential's quench.", "known_error": "Against 31 measured amorphous metals it was 3% high on average, and its root-mean-square error in a change was 9%.", "g_per_cm3": 7.48}}